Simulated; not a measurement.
{"formula": "Nb2VRu3", "space_group": "Pmma", "property": "orbital make-up of the electronic states", "method": {"name": "r²SCAN, with Löwdin's projections of the states", "program": "our DFT code", "known_error": "In our tests on 61 crystals, our DFT code and VASP agreed within 0.05 eV on a centre and 1 point on a share nine times in ten, but another choice of orbitals often changes a share by 10 to 60% of itself, and typically moves a centre by 0.1 eV, or by 0.3 for an early metal's d and 0.7 for a metal's p."}, "notes": ["Our DFT code projects the states on free atoms' orbitals, made orthogonal by Löwdin's method, and our own script averages over energy, so counts and shares are approximate.", "A shell's centre is the mean energy of the middle 80% of its filled states, over all its element's atoms, and its marks are the means around their 10% and 90% points. Its count includes its share of the bonds, so a formally empty shell has one too.", "Energies are from the Fermi level, and states are counted down to −12 eV, or −17 for Nb 4d and V 3d. A shell may have gaps between its marks, so its centre is a mean and needn't be a level. Weight in a distant band can pull a mark far out, and the centre too.", "Densities of states are of both spins, and are converged to about 5%, except beside narrow peaks and in dips. Those at the Fermi level are averaged over about 0.1 eV, so beside a steep edge they take in its tail.", "The rest of the states lies in shells that aren't named, such as most elements' outer s, or in no orbital, as between the atoms. Most metals' empty p shells aren't projected on, so their neighbours' counts and shares take in part of that weight."], "values": {"filled_shells": {"Nb 4d": {"electrons_per_atom": 4.1, "centre_eV": -2.92, "lower_mark_eV": -5.0, "upper_mark_eV": -0.5}, "V 3d": {"electrons_per_atom": 3.7, "centre_eV": -2.83, "lower_mark_eV": -4.7, "upper_mark_eV": -0.7}, "Ru 4d": {"electrons_per_atom": 7.3, "centre_eV": -3.13, "lower_mark_eV": -4.9, "upper_mark_eV": -1.2}}, "states_at_the_fermi_level_per_eV_per_atom": 0.68, "mean_states_per_eV_per_atom_in_ranges_from_the_fermi_level": {"−1.5 to 0 eV": 0.72, "−0.3 to 0 eV": 0.65, "0 to 0.3 eV": 0.78, "0 to 1.5 eV": 1.34}, "shares_at_the_fermi_level_percent": {"Nb 4d": 42, "Ru 4d": 30, "V 3d": 19, "the rest": 9}, "states_at_the_fermi_level_per_eV_per_atom_of_its_element": {"Nb 4d": 0.86, "V 3d": 0.77, "Ru 4d": 0.41}}, "structure": {"cell": {"a": 13.478, "b": 2.988, "c": 4.464}, "sites": [["Nb", "4i", 0.0781, 0, 0.2006], ["V", "2e", 0.25, 0, 0.6951], ["Ru", "2f", 0.25, 0.5, 0.1826], ["Ru", "4j", 0.0998, 0.5, 0.6879]], "relaxed_in": "r²SCAN", "starting_structure": "a calculated one, made by putting other elements into a structure from the Materials Project or the Crystallography Open Database and relaxing it with the learned potential PET-OMat"}, "ground_state": {"method": "r²SCAN", "program": "our DFT code", "energy_above_hull_meV_per_atom": 45, "magnetic_order": "none"}, "notes_on_the_results": {"notes": ["Within 1.5 eV of the Fermi level the density of states, per eV and atom and averaged over about 0.1 eV, is highest (1.71) at +0.90 eV. Within 1.5 eV of the Fermi level it is lowest (0.50) at −0.95 eV."]}, "run_times": {"this_property": ["Our DFT code, r²SCAN single point with density of states (12 atoms, 288 k-points, 1,650-point k-mesh for the density of states): 45 s on 16 vCPUs (AMD EPYC)."]}}